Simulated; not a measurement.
{"material": "amorphous Ta₈₆Ti₈Ga₆ oxide", "family": "optical oxide films and glasses", "design": {"base": "Ta", "second": "Ti", "second_percent": 8, "third": "Ga", "third_percent": 6, "fourth": null, "fourth_percent": 0}, "nominal_atomic_percent": {"Ga": 1.76, "O": 70.59, "Ta": 25.29, "Ti": 2.35}, "method": "One cell of this glass, which learned potentials quenched from the melt and DFT then relaxed. One cell's values scatter about the glass's. Springs kept the hot anions from pairing. So fast a quench leaves more disorder than a real glass has, and the composition may really crystallise or unmix. VASP then calculated the cells in r²SCAN+rVV10 at one k-point, without spin. A cell counts as relaxed if no force is over 0.15 eV/Å. A learned potential proposes how the ions follow a strain or a field, and directions in which it slides are pinned. That can leave one cell's modulus a fifth too high. The moduli are Voigt's averages, an upper bound. Neighbours are counted within 1.32 times the cation's usual distance to its three nearest anions, and their means are over the cations. The mean bond length averages each kind of bond's median. The formation energy is from the elements' crystals and molecules, whose runs had their own cutoff and k-meshes, with no correction. The electrons' responses are plain r²SCAN's. The spectrum is of independent electrons on a finer mesh, with the empty bands raised by HSE06's shift. Tauc's line is fitted where α is 30,000 to 200,000 per cm, and no gap is given where it ends well below the cells' lowest transitions. The index is at 633 nm, from ε∞ in a finite field, with that spectrum's dispersion.", "check_against_measurements": {"summary": "Against measurements on dense films and bulk glasses of oxides and oxynitrides, this method's mean error, and its root-mean-square error in a change, were: density 1% low and 5% (45 cases); Young's modulus 18% low and 21% (29 cases); index 1% high and 3% (34 cases); dielectric constant κ 3% low and 37% (76 cases); Tauc gap 13% low and 23% (31 cases, and 1 with no value). Over amorphous materials of all sorts, they were 1% high and 2% for 50 bond lengths, and 1% high and 13% for 53 coordination numbers. No formation energy or thermal conductivity was compared.", "properties": {"density": {"bar": "met", "least_change_taken_as_resolved": "12%"}, "Young's modulus": {"bar": "missed, with an error in a change of 21% (23% among films), against a bar of 11% and 64% for predicting no change", "least_change_taken_as_resolved": "26%"}, "refractive index": {"bar": "missed, with an error in a change of 4.1% among films, against a bar of 3.5% and 19% for predicting no change", "least_change_taken_as_resolved": "7%"}, "dielectric constant κ": {"bar": "missed, with an error in a change of 37% (45% among films), against a bar of 15% and 90% for predicting no change", "least_change_taken_as_resolved": "57%"}, "Tauc gap": {"bar": "missed, with an error in a change of 23%, against a bar of 9% and 39% for predicting no change", "least_change_taken_as_resolved": "26%"}, "mean bond length": {"bar": "missed, with an error in a change of 2.7% among films, against a bar of 2% and 22% for predicting no change", "least_change_taken_as_resolved": "4%"}, "mean coordination number": {"bar": "missed, with an error in a change of 13% (15% among films), against a bar of 10% and 69% for predicting no change", "least_change_taken_as_resolved": "17%"}}}, "atoms_in_the_cell": {"Ga": 2, "O": 72, "Ta": 26, "Ti": 2}, "density_g_per_cm3": 7.401, "youngs_modulus_gpa": 88.765, "mean_coordination": 5.433, "mean_bond_length_angstrom": 1.943, "formation_energy_ev_per_atom": -2.975, "static_dielectric_constant": 17.639, "refractive_index": 2.127, "tauc_gap_ev": 4.535, "bulk_modulus_gpa": 63.415, "shear_modulus_gpa": 35.038, "electronic_dielectric_constant": 4.334, "hse06_gap_between_levels_at_gamma_ev": 4.63, "failures": [], "structure_from_the_learned_potential": {"cubic_cell_side_angstrom": 11.174, "positions_angstrom": {"Ga": [[2.335, 7.247, 0.797], [10.651, 0.927, 9.339]], "O": [[4.078, 6.785, 1.323], [3.627, 5.628, 9.222], [1.228, 7.827, 2.212], [8.646, 10.59, 11.146], [7.131, 3.356, 8.152], [1.608, 9.633, 3.905], [10.996, 10.495, 1.704], [10.497, 6.382, 0.404], [10.168, 1.624, 2.907], [2.84, 10.383, 7.652], [3.179, 7.427, 3.927], [6.391, 6.87, 2.034], [3.64, 9.353, 2.023], [5.039, 5.469, 6.977], [4.34, 9.903, 5.501], [6.486, 0.938, 9.722], [8.062, 11.069, 2.588], [3.636, 10.854, 10.639], [3.502, 4.533, 5.072], [8.621, 2.851, 10.024], [10.408, 7.053, 7.686], [7.387, 2.36, 3.576], [4.843, 2.33, 5.95], [5.567, 4.326, 2.074], [4.123, 2.527, 3.305], [10.139, 4.499, 1.779], [2.81, 0.744, 4.967], [8.794, 8.17, 1.743], [8.424, 6.8, 5.977], [10.457, 7.759, 4.366], [8.495, 5.886, 3.413], [6.52, 10.262, 7.759], [10.605, 4.558, 9.723], [6.314, 9.843, 11.147], [5.393, 6.89, 4.502], [9.935, 4.062, 4.366], [3.508, 7.412, 7.032], [1.426, 5.377, 7.983], [0.868, 5.646, 3.405], [9.74, 1.754, 5.536], [5.693, 4.107, 10.588], [6.949, 2.344, 0.85], [8.349, 5.724, 8.854], [9.456, 10.406, 4.576], [1.92, 8.957, 0.148], [6.917, 4.22, 5.521], [0.941, 3.157, 1.642], [6.465, 7.502, 7.726], [7.114, 8.92, 4.956], [1.724, 3.455, 10.138], [1.466, 8.23, 8.869], [7.059, 0.444, 5.256], [1.999, 2.878, 7.069], [9.068, 9.073, 6.97], [5.112, 0.844, 1.744], [10.725, 1.583, 11.052], [10.645, 2.358, 8.096], [5.769, 6.824, 10.274], [9.44, 4.359, 6.771], [9.1, 0.187, 8.712], [8.176, 8.653, 9.418], [1.166, 2.849, 4.634], [0.784, 0.325, 6.376], [1.802, 5.649, 0.258], [4.353, 3.237, 8.356], [1.246, 8.667, 6.055], [4.022, 8.58, 9.338], [6.017, 9.372, 2.365], [7.752, 5.452, 0.479], [2.022, 0.507, 1.733], [1.703, 6.331, 5.639], [0.928, 10.99, 9.458]], "Ta": [[9.025, 6.199, 1.582], [0.244, 1.302, 1.53], [1.156, 7.497, 4.168], [7.815, 9.725, 1.391], [7.624, 10.586, 9.442], [0.316, 2.072, 6.361], [8.35, 7.435, 8.033], [4.747, 10.469, 0.896], [4.761, 7.047, 8.626], [3.834, 6.324, 5.495], [2.608, 4.036, 8.665], [8.517, 5.068, 5.164], [0.299, 4.617, 0.226], [9.019, 8.71, 5.202], [2.382, 9.824, 9.474], [3.252, 2.602, 4.89], [1.032, 7.135, 7.437], [5.945, 2.547, 2.395], [8.718, 1.015, 4.133], [6.153, 10.19, 5.95], [9.182, 4.028, 8.619], [5.807, 5.615, 0.535], [2.387, 10.299, 5.852], [5.667, 3.674, 7.022], [1.534, 9.825, 1.988], [4.978, 7.768, 2.815]], "Ti": [[0.178, 4.031, 3.319], [6.838, 2.656, 10.206]]}}, "structure_relaxed_by_dft": {"cubic_cell_side_angstrom": 11.098, "positions_angstrom": {"Ga": [[2.337, 7.15, 0.775], [10.539, 0.918, 9.308]], "O": [[4.099, 6.765, 1.33], [3.628, 5.575, 9.229], [1.243, 7.713, 2.204], [8.649, 10.625, 10.98], [7.068, 3.329, 7.961], [1.559, 9.511, 3.886], [10.9, 10.431, 1.644], [10.57, 6.321, 0.431], [10.204, 1.656, 2.925], [2.831, 10.324, 7.589], [3.174, 7.271, 3.914], [6.379, 6.775, 2.133], [3.62, 9.266, 2.076], [5.09, 5.486, 7.062], [4.243, 9.805, 5.37], [6.339, 0.957, 9.48], [8.034, 11.087, 2.499], [3.621, 10.821, 10.597], [3.691, 4.38, 5.37], [8.434, 2.89, 9.961], [10.343, 6.971, 7.639], [7.412, 2.438, 3.413], [4.792, 2.09, 5.967], [5.478, 4.304, 1.999], [4.052, 2.618, 3.32], [10.056, 4.382, 1.712], [2.716, 0.692, 4.824], [8.781, 8.142, 1.662], [8.319, 6.779, 5.919], [10.392, 7.715, 4.331], [8.532, 5.921, 3.39], [6.469, 10.208, 7.614], [10.518, 4.513, 9.675], [6.314, 9.907, 11.042], [5.39, 6.867, 4.575], [9.74, 3.932, 4.287], [3.472, 7.37, 7.047], [1.435, 5.279, 7.986], [0.762, 5.553, 3.432], [9.655, 1.722, 5.55], [5.663, 4.191, 10.461], [6.652, 2.241, 0.724], [8.267, 5.702, 8.796], [9.364, 10.356, 4.486], [1.921, 8.879, 0.159], [6.77, 4.19, 5.366], [1.025, 3.117, 1.681], [6.419, 7.521, 7.67], [7.003, 8.935, 4.9], [1.723, 3.329, 10.104], [1.442, 8.188, 8.837], [7.002, 0.546, 5.114], [2.022, 2.773, 7.075], [9.042, 9.03, 6.888], [5.017, 0.766, 1.962], [10.626, 1.711, 10.975], [10.546, 2.383, 8.07], [5.808, 6.9, 10.251], [9.339, 4.357, 6.687], [9.007, 0.249, 8.563], [8.125, 8.644, 9.342], [1.141, 2.859, 4.679], [0.742, 0.276, 6.347], [1.896, 5.508, 0.286], [4.376, 3.178, 8.339], [1.25, 8.524, 6.016], [3.999, 8.548, 9.315], [6.03, 9.278, 2.269], [7.749, 5.473, 0.47], [2.034, 0.462, 1.718], [1.739, 6.192, 5.631], [0.919, 10.944, 9.452]], "Ta": [[9.053, 6.179, 1.559], [0.277, 1.288, 1.492], [1.155, 7.374, 4.157], [7.838, 9.731, 1.302], [7.53, 10.564, 9.314], [0.292, 2.046, 6.356], [8.3, 7.412, 7.962], [4.718, 10.396, 0.953], [4.779, 6.995, 8.628], [3.844, 6.265, 5.554], [2.629, 3.953, 8.653], [8.404, 5.029, 5.107], [0.356, 4.503, 0.226], [8.924, 8.659, 5.123], [2.404, 9.788, 9.411], [3.211, 2.515, 4.924], [1.053, 7.045, 7.431], [5.854, 2.533, 2.369], [8.662, 1.065, 4.077], [6.042, 10.239, 5.83], [9.099, 4.002, 8.56], [5.801, 5.642, 0.56], [2.313, 10.196, 5.788], [5.569, 3.626, 6.881], [1.505, 9.714, 1.963], [4.971, 7.722, 2.863]], "Ti": [[0.102, 3.915, 3.296], [6.642, 2.672, 10.015]]}}, "run_times": ["melt and quench on the learned potential PET-MAD-S 1.6 (with VASP's single points, to correct its pressure), 6 runs (98 to 102 atoms): 7,706 to 10,685 s each on 4 vCPUs (AMD EPYC).", "r²SCAN+rVV10 relaxation in VASP, 6 runs (98 to 102 atoms): 928 to 5,994 s each on 16 vCPUs (AMD EPYC).", "r²SCAN response to a field in VASP, 4 runs (99 to 102 atoms): 2,406 to 5,158 s each on 16 vCPUs (AMD EPYC).", "r²SCAN+rVV10 force constants in VASP, 4 runs (99 to 102 atoms): 1,341 to 2,041 s each on 16 vCPUs (AMD EPYC, Intel Xeon).", "r²SCAN+rVV10 elastic constants in VASP, 6 runs (98 to 102 atoms): 2,393 to 3,470 s each on 16 vCPUs (AMD EPYC).", "HSE06 levels in VASP, 4 runs (99 to 102 atoms): 225 to 790 s each on 16 vCPUs (AMD EPYC, Intel Xeon).", "r²SCAN optical spectrum in VASP, 4 runs (99 to 102 atoms): 744 to 1,848 s each on 16 vCPUs (AMD EPYC, Intel Xeon).", "r²SCAN response to a field in VASP (again, by damped steps, as the Born charges had missed their sum rule) (102 atoms): 4,313 s on 16 vCPUs (AMD EPYC)."]}